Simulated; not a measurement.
{"series": "Core levels of the products of the adsorption of C4F6 on monoclinic HfO₂(001)", "what_changes": "how the surface is ended", "about": "These values are gathered from the members' own records, and the series may have further members that aren't given here. A pair of members is compared in the methods that have both. The methods disagree on it if two put it in opposite orders, each by more than any stated margin, and it's otherwise too close to tell if one is within that margin. Signs are counted likewise. A percentage is null where the mean size is within the margin. Agreement between methods doesn't show that they're right.", "quantities": [{"quantity": "F 1s binding energy from the clean face's vacuum level, in eV", "methods_and_checks": ["Plane-wave PAW DFT in VASP 6.6.1, as the difference of total energies with and without a core hole, corrected on a surface for the hole's periodic images. Each functional takes the same structure, which r²SCAN+rVV10 in our DFT code relaxed, mostly from a learned potential's proposal. Each element's binding energies are tied to one measured line, so the functionals' agreement on their size shows little, and it's their changes between members that test them. The runs have a frozen core, and on our test molecules r²SCAN's 2p shifts of Al, Si, P and S were on average 6 to 7% larger than all-electron PySCF's, by up to 0.6 eV, and some metals' were off by as large a share or more. A small shift whose initial- and final-state parts nearly cancel can be off by a larger one. A member with unlike atoms of an element gives the sort that its note names. Unless the quantity names an element, that atom can be of another element from one member to the next, as the one that binds comes first. Outside metals each face has its own zero, its vacuum level, so a change of binding energy between faces includes that of their potentials, and spectra wouldn't show it as it stands. Members can differ in their site and coverage, and their own records have the known errors."], "members": [{"member": "bare monoclinic HfO₂(001)", "note": "1s of F, bonded to 2 Hf of the surface; the mean of 1 at 690.24 and 1 at 690.73 in r²SCAN; its sort is unchecked against measurements", "r²SCAN": 690.49, "HSE06": 690.43, "PBEsol": 690.49}, {"member": "fluorinated monoclinic HfO₂(001), with 7.6 bridging F per nm²", "note": "1s of F, bonded to Hf of the surface; its sort is unchecked against measurements", "r²SCAN": 689.78, "HSE06": 689.73, "PBEsol": 689.79}, {"member": "aminated monoclinic HfO₂(001), with 3.8 bridging NH₂ and 3.8 bridging OH per nm²", "note": "1s of F, bonded to 2 Hf of the surface; its sort is unchecked against measurements", "r²SCAN": 689.48, "HSE06": 689.39, "PBEsol": 689.4}, {"member": "hydroxylated monoclinic HfO₂(001), with 7.6 bridging OH per nm²", "note": "1s of F in C4HF6, bonded to C, and to Hf of the surface; its sort is unchecked against measurements", "r²SCAN": 692.05, "HSE06": 692.09, "PBEsol": 691.96}], "agreement": {"margin": 0.1, "all methods": {"on_each_member's_sign": {"agree": 4, "disagree": 0}, "on_each_pair's_order": {"agree": 6, "disagree": 0}}, "HSE06 against r²SCAN": {"on_each_member's_sign": {"agree": 4, "disagree": 0}, "on_each_pair's_order": {"agree": 6, "disagree": 0}, "mean_difference": -0.04, "mean_absolute_difference_as_percent_of_the_mean_size": 0.0, "mean_absolute_difference_in_changes_between_members_as_percent_of_their_mean_size": 4.8}, "PBEsol against r²SCAN": {"on_each_member's_sign": {"agree": 4, "disagree": 0}, "on_each_pair's_order": {"agree": 6, "disagree": 0}, "mean_difference": -0.04, "mean_absolute_difference_as_percent_of_the_mean_size": 0.0, "mean_absolute_difference_in_changes_between_members_as_percent_of_their_mean_size": 4.5}}}, {"quantity": "shift from free C4F6's F bonded to C, in eV", "methods_and_checks": ["Plane-wave PAW DFT in VASP 6.6.1, as the difference of total energies with and without a core hole, corrected on a surface for the hole's periodic images. Each functional takes the same structure, which r²SCAN+rVV10 in our DFT code relaxed, mostly from a learned potential's proposal. Each element's binding energies are tied to one measured line, so the functionals' agreement on their size shows little, and it's their changes between members that test them. The runs have a frozen core, and on our test molecules r²SCAN's 2p shifts of Al, Si, P and S were on average 6 to 7% larger than all-electron PySCF's, by up to 0.6 eV, and some metals' were off by as large a share or more. A small shift whose initial- and final-state parts nearly cancel can be off by a larger one. A member with unlike atoms of an element gives the sort that its note names. Unless the quantity names an element, that atom can be of another element from one member to the next, as the one that binds comes first. Outside metals each face has its own zero, its vacuum level, so a change of binding energy between faces includes that of their potentials, and spectra wouldn't show it as it stands. Members can differ in their site and coverage, and their own records have the known errors."], "members": [{"member": "bare monoclinic HfO₂(001)", "note": "1s of F, bonded to 2 Hf of the surface; the mean of 1 at -4.54 and 1 at -4.04 in r²SCAN; counted from free C4F6's F bonded to C (the mean of 4 such atoms, at 694.78 eV in r²SCAN); its sort is unchecked against measurements", "r²SCAN": -4.29, "HSE06": -4.4, "PBEsol": -4.27}, {"member": "fluorinated monoclinic HfO₂(001), with 7.6 bridging F per nm²", "note": "1s of F, bonded to Hf of the surface; counted from free C4F6's F bonded to C (the mean of 4 such atoms, at 694.78 eV in r²SCAN); its sort is unchecked against measurements", "r²SCAN": -5.0, "HSE06": -5.1, "PBEsol": -4.97}, {"member": "aminated monoclinic HfO₂(001), with 3.8 bridging NH₂ and 3.8 bridging OH per nm²", "note": "1s of F, bonded to 2 Hf of the surface; counted from free C4F6's F bonded to C (the mean of 4 such atoms, at 694.78 eV in r²SCAN); its sort is unchecked against measurements", "r²SCAN": -5.29, "HSE06": -5.44, "PBEsol": -5.36}, {"member": "hydroxylated monoclinic HfO₂(001), with 7.6 bridging OH per nm²", "note": "1s of F in C4HF6, bonded to C, and to Hf of the surface; counted from free C4F6's F bonded to C (the mean of 2 such atoms, at 693.71 eV in r²SCAN); its sort is unchecked against measurements", "r²SCAN": -1.66, "HSE06": -1.67, "PBEsol": -1.74}], "agreement": {"margin": 0.1, "all methods": {"on_each_member's_sign": {"agree": 4, "disagree": 0}, "on_each_pair's_order": {"agree": 6, "disagree": 0}}, "HSE06 against r²SCAN": {"on_each_member's_sign": {"agree": 4, "disagree": 0}, "on_each_pair's_order": {"agree": 6, "disagree": 0}, "mean_difference": -0.0925, "mean_absolute_difference_as_percent_of_the_mean_size": 2.3, "mean_absolute_difference_in_changes_between_members_as_percent_of_their_mean_size": 3.7}, "PBEsol against r²SCAN": {"on_each_member's_sign": {"agree": 4, "disagree": 0}, "on_each_pair's_order": {"agree": 6, "disagree": 0}, "mean_difference": -0.025, "mean_absolute_difference_as_percent_of_the_mean_size": 1.2, "mean_absolute_difference_in_changes_between_members_as_percent_of_their_mean_size": 3.6}}}, {"quantity": "C 1s binding energy from the clean face's vacuum level, in eV", "methods_and_checks": ["Plane-wave PAW DFT in VASP 6.6.1, as the difference of total energies with and without a core hole, corrected on a surface for the hole's periodic images. Each functional takes the same structure, which r²SCAN+rVV10 in our DFT code relaxed, mostly from a learned potential's proposal. Each element's binding energies are tied to one measured line, so the functionals' agreement on their size shows little, and it's their changes between members that test them. The runs have a frozen core, and on our test molecules r²SCAN's 2p shifts of Al, Si, P and S were on average 6 to 7% larger than all-electron PySCF's, by up to 0.6 eV, and some metals' were off by as large a share or more. A small shift whose initial- and final-state parts nearly cancel can be off by a larger one. A member with unlike atoms of an element gives the sort that its note names. Unless the quantity names an element, that atom can be of another element from one member to the next, as the one that binds comes first. Outside metals each face has its own zero, its vacuum level, so a change of binding energy between faces includes that of their potentials, and spectra wouldn't show it as it stands. Members can differ in their site and coverage, and their own records have the known errors."], "members": [{"member": "bare monoclinic HfO₂(001)", "note": "1s of C in C4F4, bonded to 2 C, and to Hf of the surface; its own record has a doubt; its sort is unchecked against measurements. Its energy was slow to settle, probably as electrons drifted into a level that the hole pulls down, so every functional's value may include some or all of that transfer.", "r²SCAN": 290.04, "HSE06": 290.27, "PBEsol": 290.13}, {"member": "fluorinated monoclinic HfO₂(001), with 7.6 bridging F per nm²", "note": "1s of C in C4F5, bonded to 2 C, and to O of the surface; its sort is unchecked against measurements", "r²SCAN": 292.74, "HSE06": 292.87, "PBEsol": 292.67}, {"member": "aminated monoclinic HfO₂(001), with 3.8 bridging NH₂ and 3.8 bridging OH per nm²", "note": "1s of C in C4F5, bonded to 2 C, and to O of the surface; its sort is unchecked against measurements", "r²SCAN": 291.09, "HSE06": 291.24, "PBEsol": 291.04}, {"member": "hydroxylated monoclinic HfO₂(001), with 7.6 bridging OH per nm²", "note": "1s of C in C4HF6, bonded to 2 F and C, and to O of the surface; its sort is unchecked against measurements", "r²SCAN": 296.67, "HSE06": 296.96, "PBEsol": 296.41}]}, {"quantity": "shift from free C4F6's C bonded to 2 C and F, in eV", "methods_and_checks": ["Plane-wave PAW DFT in VASP 6.6.1, as the difference of total energies with and without a core hole, corrected on a surface for the hole's periodic images. Each functional takes the same structure, which r²SCAN+rVV10 in our DFT code relaxed, mostly from a learned potential's proposal. Each element's binding energies are tied to one measured line, so the functionals' agreement on their size shows little, and it's their changes between members that test them. The runs have a frozen core, and on our test molecules r²SCAN's 2p shifts of Al, Si, P and S were on average 6 to 7% larger than all-electron PySCF's, by up to 0.6 eV, and some metals' were off by as large a share or more. A small shift whose initial- and final-state parts nearly cancel can be off by a larger one. A member with unlike atoms of an element gives the sort that its note names. Unless the quantity names an element, that atom can be of another element from one member to the next, as the one that binds comes first. Outside metals each face has its own zero, its vacuum level, so a change of binding energy between faces includes that of their potentials, and spectra wouldn't show it as it stands. Members can differ in their site and coverage, and their own records have the known errors."], "members": [{"member": "bare monoclinic HfO₂(001)", "note": "1s of C in C4F4, bonded to 2 C, and to Hf of the surface; counted from free C4F6's C bonded to 2 C and F; its own record has a doubt; its sort is unchecked against measurements. Its energy was slow to settle, probably as electrons drifted into a level that the hole pulls down, so every functional's value may include some or all of that transfer.", "r²SCAN": -4.12, "HSE06": -4.05, "PBEsol": -3.97}, {"member": "fluorinated monoclinic HfO₂(001), with 7.6 bridging F per nm²", "note": "1s of C in C4F5, bonded to 2 C, and to O of the surface; counted from free C4F6's C bonded to 2 C and F; its sort is unchecked against measurements", "r²SCAN": -1.43, "HSE06": -1.46, "PBEsol": -1.43}, {"member": "aminated monoclinic HfO₂(001), with 3.8 bridging NH₂ and 3.8 bridging OH per nm²", "note": "1s of C in C4F5, bonded to 2 C, and to O of the surface; counted from free C4F6's C bonded to 2 C and F; its sort is unchecked against measurements", "r²SCAN": -3.08, "HSE06": -3.09, "PBEsol": -3.05}, {"member": "hydroxylated monoclinic HfO₂(001), with 7.6 bridging OH per nm²", "note": "1s of C in C4HF6, bonded to H, F and 2 C; counted from free C4F6's C bonded to 2 C and F; its sort is unchecked against measurements", "r²SCAN": -1.22, "HSE06": -1.13, "PBEsol": -1.33}], "agreement": {"margin": 0.1, "all methods": {"on_each_member's_sign": {"agree": 4, "disagree": 0}, "on_each_pair's_order": {"agree": 5, "disagree": 0, "too_close_to_tell": 1}}, "HSE06 against r²SCAN": {"on_each_member's_sign": {"agree": 4, "disagree": 0}, "on_each_pair's_order": {"agree": 6, "disagree": 0}, "mean_difference": 0.03, "mean_absolute_difference_as_percent_of_the_mean_size": 2.0, "mean_absolute_difference_in_changes_between_members_as_percent_of_their_mean_size": 4.3}, "PBEsol against r²SCAN": {"on_each_member's_sign": {"agree": 4, "disagree": 0}, "on_each_pair's_order": {"agree": 5, "disagree": 0, "too_close_to_tell": 1}, "mean_difference": 0.0175, "mean_absolute_difference_as_percent_of_the_mean_size": 2.9, "mean_absolute_difference_in_changes_between_members_as_percent_of_their_mean_size": 7.8}}}, {"quantity": "shift from free C4F6's C bonded to 2 F and C, in eV", "methods_and_checks": ["Plane-wave PAW DFT in VASP 6.6.1, as the difference of total energies with and without a core hole, corrected on a surface for the hole's periodic images. Each functional takes the same structure, which r²SCAN+rVV10 in our DFT code relaxed, mostly from a learned potential's proposal. Each element's binding energies are tied to one measured line, so the functionals' agreement on their size shows little, and it's their changes between members that test them. The runs have a frozen core, and on our test molecules r²SCAN's 2p shifts of Al, Si, P and S were on average 6 to 7% larger than all-electron PySCF's, by up to 0.6 eV, and some metals' were off by as large a share or more. A small shift whose initial- and final-state parts nearly cancel can be off by a larger one. A member with unlike atoms of an element gives the sort that its note names. Unless the quantity names an element, that atom can be of another element from one member to the next, as the one that binds comes first. Outside metals each face has its own zero, its vacuum level, so a change of binding energy between faces includes that of their potentials, and spectra wouldn't show it as it stands. Members can differ in their site and coverage, and their own records have the known errors."], "members": [{"member": "bare monoclinic HfO₂(001)", "note": "1s of C in C4F4, bonded to 2 F and C, and to O of the surface; counted from free C4F6's C bonded to 2 F and C; its own record has a doubt; its sort is unchecked against measurements. Its energy was slow to settle, probably as electrons drifted into a level that the hole pulls down, so every functional's value may include some or all of that transfer.", "HSE06": 0.65, "PBEsol": 0.34}, {"member": "fluorinated monoclinic HfO₂(001), with 7.6 bridging F per nm²", "note": "1s of C in C4F5, bonded to 2 F and C; counted from free C4F6's C bonded to 2 F and C; its sort is unchecked against measurements", "r²SCAN": -0.92, "HSE06": -0.92, "PBEsol": -0.94}, {"member": "aminated monoclinic HfO₂(001), with 3.8 bridging NH₂ and 3.8 bridging OH per nm²", "note": "1s of C in C4F5, bonded to 2 F and C; the mean of 1 at -2.91 and 1 at -2.12 in r²SCAN; counted from free C4F6's C bonded to 2 F and C; its own record has a doubt; its sort is unchecked against measurements. At least one line's energy was slow to settle, probably as electrons drifted into a level that the hole pulls down, so every functional's value may include some or all of that transfer.", "r²SCAN": -2.51, "HSE06": -2.52, "PBEsol": -2.49}, {"member": "hydroxylated monoclinic HfO₂(001), with 7.6 bridging OH per nm²", "note": "1s of C in C4HF6, bonded to 2 F and C, and to O of the surface; counted from free C4F6's C bonded to 2 F and C; its sort is unchecked against measurements", "r²SCAN": 0.57, "HSE06": 0.69}]}, {"quantity": "shift from the substrate's own line, of a surface atom that the species has changed, in eV", "methods_and_checks": ["Plane-wave PAW DFT in VASP 6.6.1, as the difference of total energies with and without a core hole, corrected on a surface for the hole's periodic images. Each functional takes the same structure, which r²SCAN+rVV10 in our DFT code relaxed, mostly from a learned potential's proposal. Each element's binding energies are tied to one measured line, so the functionals' agreement on their size shows little, and it's their changes between members that test them. The runs have a frozen core, and on our test molecules r²SCAN's 2p shifts of Al, Si, P and S were on average 6 to 7% larger than all-electron PySCF's, by up to 0.6 eV, and some metals' were off by as large a share or more. A small shift whose initial- and final-state parts nearly cancel can be off by a larger one. A member with unlike atoms of an element gives the sort that its note names. Unless the quantity names an element, that atom can be of another element from one member to the next, as the one that binds comes first. Outside metals each face has its own zero, its vacuum level, so a change of binding energy between faces includes that of their potentials, and spectra wouldn't show it as it stands. Members can differ in their site and coverage, and their own records have the known errors."], "members": [{"member": "bare monoclinic HfO₂(001)", "note": "4f7/2 of surface Hf bonded to 5 O, and to F of the species; the mean of 1 at -0.32 and 1 at 0.32 in r²SCAN; its sort is unchecked against measurements", "r²SCAN": 0.0, "HSE06": 0.02, "PBEsol": 0.03}, {"member": "fluorinated monoclinic HfO₂(001), with 7.6 bridging F per nm²", "note": "4f7/2 of surface Hf bonded to 4 O and 2 F, and to F of the species; its sort is unchecked against measurements", "r²SCAN": 0.15, "HSE06": 0.17, "PBEsol": 0.16}, {"member": "aminated monoclinic HfO₂(001), with 3.8 bridging NH₂ and 3.8 bridging OH per nm²", "note": "4f7/2 of surface Hf bonded to 5 O and N, and to F of the species; its sort is unchecked against measurements", "r²SCAN": -0.2, "HSE06": -0.18, "PBEsol": -0.18}, {"member": "hydroxylated monoclinic HfO₂(001), with 7.6 bridging OH per nm²", "note": "4f7/2 of surface Hf bonded to 6 O, and to F of the species; its sort is unchecked against measurements", "r²SCAN": -0.19, "HSE06": -0.17, "PBEsol": -0.17}], "agreement": {"margin": 0.1, "all methods": {"on_each_member's_sign": {"agree": 3, "disagree": 0, "too_close_to_tell": 1}, "on_each_pair's_order": {"agree": 5, "disagree": 0, "too_close_to_tell": 1}}, "HSE06 against r²SCAN": {"on_each_member's_sign": {"agree": 3, "disagree": 0, "too_close_to_tell": 1}, "on_each_pair's_order": {"agree": 5, "disagree": 0, "too_close_to_tell": 1}, "mean_difference": 0.02, "mean_absolute_difference_as_percent_of_the_mean_size": 14.8, "mean_absolute_difference_in_changes_between_members_as_percent_of_their_mean_size": 0.0}, "PBEsol against r²SCAN": {"on_each_member's_sign": {"agree": 3, "disagree": 0, "too_close_to_tell": 1}, "on_each_pair's_order": {"agree": 5, "disagree": 0, "too_close_to_tell": 1}, "mean_difference": 0.02, "mean_absolute_difference_as_percent_of_the_mean_size": 14.8, "mean_absolute_difference_in_changes_between_members_as_percent_of_their_mean_size": 4.8}}}]}